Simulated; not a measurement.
{"formula": "BiInWO6", "space_group": "P-31c", "property": "electric field gradients and quadrupole couplings", "method": {"name": "r²SCAN", "program": "dft", "known_error": "In our tests on 74 crystals, 83 quadrupole couplings of various elements lay typically 10% from the measured ones, and within 25% four times in five, though small ones can be far off."}, "notes": ["The gradients are for atoms at rest. Vzz is the tensor's principal value of largest size. A coupling is the size of eQVzz/h, for the isotope's tabulated quadrupole moment Q (Stone, IAEA, INDC(NDS)-0833, 2021, and for Bi arXiv:2503.19488). The gradients are calculated with harder PAW data than usual, which can change the gradients at elements other than Bi by about a tenth.", "Spin–orbit coupling is left out, which can move the gradients at and beside Bi, In and W. In our tests it moved some heavy elements' by next to nothing, and Bi's in Bi₂Se₃ by over half.", "The remaining notes are on the crystal's structure and ground state.", "The gap in r²SCAN is typically 20 to 30% too narrow, by our tests.", "With spin–orbit coupling a gap in r²SCAN is usually too narrow, so it needn't be nearer the real one than the gap without."], "values": {"sites": {"Bi": {"Vzz_1e21_V_per_m2": -2.51, "asymmetry": 0.0, "Vzz_axis": "along c", "isotope": "209Bi", "quadrupole_coupling_size_MHz": 25.6, "highest_NQR_line_MHz": 4.27}, "In": {"Vzz_1e21_V_per_m2": 5.1, "asymmetry": 0.0, "isotope": "115In", "quadrupole_coupling_size_MHz": 95.2, "highest_NQR_line_MHz": 15.9}, "W": {"Vzz_1e21_V_per_m2": 6.46, "asymmetry": 0.0}, "O": {"Vzz_1e21_V_per_m2": -3.59, "asymmetry": 0.68, "isotope": "17O", "quadrupole_coupling_size_MHz": 2.22, "highest_NQR_line_MHz": 0.62}}}, "structure": {"cell": {"a": 5.405, "c": 9.709}, "sites": [["Bi", "2b", 0, 0, 0], ["In", "2c", "1/3", "2/3", 0.25], ["W", "2d", "2/3", "1/3", 0.25], ["O", "12i", 0.0318, 0.3796, 0.6382]], "relaxed_in": "r²SCAN", "starting_structure": "a calculated one from the Alexandria database"}, "ground_state": {"method": "r²SCAN", "program": "dft", "energy_above_hull_meV_per_atom": 86, "magnetic_order": "none"}, "notes_on_the_results": {"notes": ["By Löwdin's projections, Bi's p orbital along the axis of Vzz holds 0.48 electrons, and the two across it 0.47 each on average. These counts move charge from anions to cations, so they compare only between sites with like neighbours, and to about 0.03 electron. In our tests an imbalance of under 0.2 electron followed the gradient poorly."]}, "run_times": {"this_property": ["r²SCAN single point with electric field gradients (18 atoms, 196 k-points, 800 eV cutoff): 38 s on 4 vCPUs (AMD EPYC).", "r²SCAN single point (18 atoms, 196 k-points): 20 s on 4 vCPUs (AMD EPYC).", "Together these used 3.9 vCPU-minutes."]}}